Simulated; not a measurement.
{"formula": "Sc2V4Zn3C3", "space_group": "C2/c", "property": "electric field gradients and quadrupole couplings", "method": {"name": "r²SCAN", "program": "dft", "known_error": "In our tests on 74 crystals, 83 quadrupole couplings of various elements lay typically 10% from the measured ones, and within 25% four times in five, though small ones can be far off."}, "notes": ["The gradients are for atoms at rest. Vzz is the tensor's principal value of largest size. A coupling is the size of eQVzz/h, for the isotope's tabulated quadrupole moment Q (Stone, IAEA, INDC(NDS)-0833, 2021). A site's number counts its element's sites in the structure's order."], "structure": {"cell": {"a": 9.048, "b": 5.227, "c": 13.449, "beta": 103.28}, "sites": [["Sc", "8f", 0.0413, 0.0793, 0.8886], ["V", "8f", 0.1089, 0.4058, 0.0762], ["V", "8f", 0.2296, 0.4212, 0.4236], ["Zn", "4e", 0, 0.4275, 0.25], ["Zn", "8f", 0.2446, 0.1592, 0.2514], ["C", "4c", 0.25, 0.25, 0], ["C", "8f", 0.0867, 0.2604, 0.5]], "relaxed_in": "r²SCAN", "starting_structure": "a calculated one from the Open Quantum Materials Database"}, "values": {"sites": {"Sc": {"Vzz_1e21_V_per_m2": 3.11, "asymmetry": 0.27, "isotope": "45Sc", "quadrupole_coupling_size_MHz": 16.5, "highest_NQR_line_MHz": 3.52}, "V1": {"Vzz_1e21_V_per_m2": 2.46, "asymmetry": 0.61, "Vzz_axis": "at 50° to its shortest bond (to C)", "isotope": "51V", "quadrupole_coupling_size_MHz": 3.09, "highest_NQR_line_MHz": 0.637}, "V2": {"Vzz_1e21_V_per_m2": 2.5, "asymmetry": 0.65, "Vzz_axis": "at 53° to its shortest bond (to C)", "isotope": "51V", "quadrupole_coupling_size_MHz": 3.15, "highest_NQR_line_MHz": 0.644}, "Zn1": {"Vzz_1e21_V_per_m2": -5.3, "asymmetry": 0.61, "isotope": "67Zn", "quadrupole_coupling_size_MHz": 15.6, "highest_NQR_line_MHz": 4.41}, "Zn2": {"Vzz_1e21_V_per_m2": -5.41, "asymmetry": 0.69, "isotope": "67Zn", "quadrupole_coupling_size_MHz": 16.0, "highest_NQR_line_MHz": 4.44}, "C1": {"Vzz_1e21_V_per_m2": 1.31, "asymmetry": 0.15}, "C2": {"Vzz_1e21_V_per_m2": -0.76, "asymmetry": 0.27}}}, "ground_state": {"method": "r²SCAN", "program": "dft", "energy_above_hull_meV_per_atom": 0, "magnetic_order": "none"}, "notes_on_the_results": {"notes": ["By Löwdin's projections, V1's d orbitals hold 3.95 electrons, and dxy + dx²−y² − (dxz + dyz)/2 − dz² is +0.08, with z along the axis of Vzz; V2's d orbitals hold 3.96 electrons, and dxy + dx²−y² − (dxz + dyz)/2 − dz² is +0.09, with z along the axis of Vzz. These counts move charge from anions to cations, so they compare only between sites with like neighbours, and to about 0.03 electron. A positive imbalance makes Vzz more positive, but uneven p orbitals, which aren't counted, often outweigh it.", "At Sc, Zn1, Zn2, C1 and C2, a coarser mesh of k-points may change the gradient by up to a quarter, or by 0.04 × 10²¹ V/m² where it is small."]}, "run_times": {"this_property": ["r²SCAN single point with electric field gradients, 2 runs (24 atoms): 35 s (300 k-points) and 42 s (576 k-points) on 16 vCPUs.", "r²SCAN single point (24 atoms, 300 k-points): 52 s on 16 vCPUs (Intel Xeon).", "Together these used 34 vCPU-minutes."]}}